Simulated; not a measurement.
{"formula": "La3Pd3Ag", "space_group": "C2/m", "property": "relaxed structure and formation energy", "method": {"name": "r²SCAN", "program": "dft", "known_error": "On alloys and other crystals with few anions or none in our tests, it missed measured formation enthalpies by 0.05 eV per atom and volumes by 1.5% on average. Its competing phases and elements may have used any of our builds. Put on one zero, their energies agreed within 0.13 meV per atom in nine of ten, but about one magnetic run in fifty ended in another state."}, "notes": ["A learned potential took the relaxation's first steps, and DFT finished it. No distortion of lower symmetry was looked for, except any that an order of spins or orbitals brings, so the crystal may be unstable against one.", "The hull is built from a list of measured and predicted phases of these elements, in the same method. Most of those were relaxed by a learned potential and then loosely by DFT, which in a few left the potential's cell as it was.", "In our tests the cohesive energies of 22 transition metals missed by 0.4 eV per atom on average, and a compound carries its elements' errors in proportion.", "The states at the Fermi level are averaged over about 0.1 eV.", "A label such as La1 counts that element's sites, in the structure's order.", "The formation energy is relative to double hcp La, fcc Pd (ferromagnetic in r²SCAN, unlike the real metal; the moments lower that metal by about 10 meV per Pd atom) and fcc Ag.", "Our list of phases has no other structure of this formula, so none was compared."], "structure": {"cell": {"a": 12.249, "b": 4.145, "c": 14.675, "beta": 111.39}, "sites": [["La", "4i", 0.026, 0, 0.3832], ["La", "4i", 0.1029, 0, 0.9239], ["La", "4i", 0.2315, 0, 0.2301], ["Pd", "4i", 0.3762, 0, 0.9226], ["Pd", "4i", 0.3825, 0, 0.4461], ["Pd", "4i", 0.4862, 0, 0.7726], ["Ag", "4i", 0.2701, 0, 0.5907]], "relaxed_in": "r²SCAN", "before_relaxation": {"source": "a calculated one from the Alexandria database", "space_group": "C2/m", "cell": {"a": 12.091, "b": 4.212, "c": 14.723, "beta": 110.77}, "sites": [["La", "4i", 0.0246, 0, 0.3835], ["La", "4i", 0.1037, 0, 0.9236], ["La", "4i", 0.231, 0, 0.229], ["Pd", "4i", 0.3762, 0, 0.9229], ["Pd", "4i", 0.382, 0, 0.4455], ["Pd", "4i", 0.4898, 0, 0.7726], ["Ag", "4i", 0.2716, 0, 0.5942]]}}, "values": {"formation_energy_eV_per_atom": -0.709, "energy_above_hull_meV_per_atom": 46, "cohesive_energy_eV_per_atom": 4.56, "band_gap_eV": 0.0, "states_at_fermi_level_per_eV_per_atom": 0.64, "unenhanced_sommerfeld_coefficient_mJ_per_K2_per_mol_of_atoms": 1.52, "density_g_per_cm3": 8.08, "volume_Å3_per_atom": 24.78, "magnetic_order": "none", "dimensions_of_bonding": 3, "is_polar": false, "nearest_neighbours_Å": {"Pd–Ag": 2.71, "Pd–Pd": 2.73, "La–Pd": 2.98}, "neighbours": {"La1": "6 Pd (2 at 3.05, 2 at 3.07 and 2 at 3.13 Å), 4 Ag (2 at 3.16, 1 at 3.40 and 1 at 3.78 Å) and 7 La at 3.71 to 4.20 Å [1 more Pd at 4.12 Å]", "La2": "7 Pd at 2.99 to 3.46 Å and 2 La at 3.89 and 3.93 Å", "La3": "6 Pd at 2.98 to 3.47 Å, 2 Ag at 3.35 Å and 9 La at 3.89 to 4.18 Å", "Pd1": "2 Pd at 2.97 and 3.05 Å and 7 La at 2.98 to 3.46 Å", "Pd2": "3 Ag (2 at 2.71 and 1 at 2.92 Å), 1 Pd at 2.73 Å and 5 La (1 at 3.03, 2 at 3.07 and 2 at 3.13 Å)", "Pd3": "1 Pd at 2.97 Å, 7 La at 2.99 to 3.47 Å and 1 Ag at 3.00 Å", "Ag": "4 Pd (2 at 2.71, 1 at 2.92 and 1 at 3.00 Å), 5 La (2 at 3.16, 2 at 3.35 and 1 at 3.40 Å) and 2 Ag at 3.27 Å"}, "lowest_mixture_of_other_formulas": [{"formula": "LaPd", "space_group": "Cmcm", "share_of_atoms": 0.571, "formation_energy_eV_per_atom": -0.844, "structure_is_from": "the Materials Project"}, {"formula": "LaPdAg", "space_group": "Pnma", "share_of_atoms": 0.429, "formation_energy_eV_per_atom": -0.636, "structure_is_by_analogy": true}], "energy_above_that_mixture_meV_per_atom": 46}, "notes_on_the_results": {"notes": ["No lower state came from starting with parallel or opposed spins."]}, "run_times": {"relaxation_and_ground_state": ["The learned potential PET-MAD, first guess at the structure, which DFT may not use (14 atoms): 10 s on 4 vCPUs (Intel Xeon).", "r²SCAN single point (14 atoms, 36 k-points, spin-polarised): 59 s on 4 vCPUs (Intel Xeon).", "r²SCAN single point, 11 runs (14 atoms): from 7 s (120 k-points, light settings) to 41 s (120 k-points, spin-polarised, light settings) on 16 vCPUs, summing to 5.4 min.", "r²SCAN relaxation (14 atoms, 135 k-points, 5 steps): 32 s on 16 vCPUs (Intel Xeon).", "r²SCAN single point with band energies (14 atoms, 144 k-points, bands at 232 k-points): 65 s on 16 vCPUs (Intel Xeon).", "Together these used 1.9 vCPU-hours."]}}